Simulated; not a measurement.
{"formula": "Ir2CrAl", "space_group": "I4/mmm", "property": "electric field gradients and quadrupole couplings", "method": {"name": "r²SCAN", "program": "dft", "known_error": "These runs use the DFT code's usual PAW data, as the ground state did."}, "notes": ["The gradients are for atoms at rest. Vzz is the tensor's principal value of largest size. A coupling is the size of eQVzz/h, for the isotope's tabulated quadrupole moment Q (Stone, IAEA, INDC(NDS)-0833, 2021).", "Spin–orbit coupling is left out, which can move the gradients at and beside Ir. In our tests it moved some heavy elements' by next to nothing, and Bi's in Bi₂Se₃ by over half.", "The gradients are those of the magnetic state, whose order, uneven filling of the orbitals or slight distortion can give a site a gradient or an asymmetry that the structure's symmetry forbids. Where it makes a site's atoms differ, the largest is given. An NQR line leaves out the hyperfine field of that order, which would split it.", "The remaining notes are on the crystal's structure and ground state.", "r²SCAN puts the magnetic metals Cr, Fe and Co too low in energy beside many of their compounds, so one that has been made can seem unstable, most of all where that element is among its competing phases.", "r²SCAN can give a metal moments that are too large, or that the real one lacks, and can choose the wrong order."], "caution": "Some of these results are doubtful; see the notes after them.", "values": {"sites": {"Ir": {"Vzz_1e21_V_per_m2": 17.7, "asymmetry": 0.01, "Vzz_axis": "along c", "isotope": "191Ir", "quadrupole_coupling_size_MHz": 350, "highest_NQR_line_MHz": 175}, "Cr": {"Vzz_1e21_V_per_m2": -0.91, "asymmetry": 0.67, "isotope": "53Cr", "quadrupole_coupling_size_MHz": 3.31, "highest_NQR_line_MHz": 1.77}, "Al": {"Vzz_1e21_V_per_m2": -0.15, "asymmetry": 0.46, "isotope": "27Al", "quadrupole_coupling_size_MHz": 0.515, "highest_NQR_line_MHz": 0.149}}}, "structure": {"cell": {"a": 4.05, "c": 6.653}, "sites": [["Ir", "4d", 0, 0.5, 0.25], ["Cr", "2a", 0, 0, 0], ["Al", "2b", 0, 0, 0.5]], "relaxed_in": "r²SCAN", "starting_structure": "a calculated one from the Alexandria database"}, "ground_state": {"method": "r²SCAN", "program": "dft", "energy_above_hull_meV_per_atom": 23, "magnetic_order": "antiferromagnetic"}, "notes_on_the_results": {"notes": ["By Löwdin's projections in the DFT code, Ir's d orbitals hold 8.07 electrons, and dxy + dx²−y² − (dxz + dyz)/2 − dz² is −0.08, with z along the axis of Vzz. These counts move charge from anions to cations, so they compare only between sites with like neighbours, and to about 0.03 electron. A positive imbalance makes Vzz more positive, but uneven p orbitals, which aren't counted, often outweigh it.", "The gradient at Ir is less sure than the known error says.", "At Cr and Al, a coarser mesh of k-points may change the gradient by up to a quarter, or by 0.04 × 10²¹ V/m² where it is small."]}, "run_times": {"this_property": ["r²SCAN single point with electric field gradients (8 atoms, 4,000 k-points, spin-polarised): 83 s on 16 vCPUs (Intel Xeon).", "r²SCAN single point with electric field gradients on a coarser k-mesh as a check (8 atoms, 1,728 k-points, spin-polarised): 51 s on 16 vCPUs (Intel Xeon).", "r²SCAN single point (8 atoms, 2,304 k-points, spin-polarised): 2.4 min on 16 vCPUs (Intel Xeon).", "Together these used 74 vCPU-minutes."]}}